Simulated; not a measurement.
{"film": "amorphous In–Zn oxide (In:Zn = 1:2)", "defect": "one added H", "method": "Plane-wave PAW DFT in VASP 6.6.1, with the potentials In_d, Ga_d_GW, Zn, O and H, at 450 eV, in a periodic amorphous cell of about 72 metal atoms, made self-consistent at the one k-point (¼, ¼, ¼). Each run begins with a rough one in PBEsol, which in a charged cell gives a BRMIX warning, as it starts from neutral atoms. Every run is a single point at a structure that r²SCAN relaxed in our DFT code, in a cell that a learned potential had quenched. A defect's structure is a minimum from a search about one site. It needn't be the lowest there, nor its charge the stable one. The cell has one defect for about 100 O, and a uniform background cancels any charge. Its O are matched to the perfect film's by the least movement, which also names any vacant site, and a distance from the defect is from the nearest of that site and its H. r²SCAN and LAK are meta-GGAs, and HSE06 is a screened hybrid. A quadrupole coupling, as NMR sees it, is C_Q = eQV_zz/h, where V_zz is the largest principal value in size of the electric field gradient at the nucleus, with the atoms at rest and no spin. η is that tensor's asymmetry, from 0 to 1, and near 1 the sign of C_Q means little. Q is 2.85783 for ²H, −25.58 for ¹⁷O, 772 for ¹¹⁵In, 107 for ⁷¹Ga and 122 for ⁶⁷Zn, in mb (Pyykkö, Mol. Phys. 116, 1328, 2018), the last good to 8%. The cores are frozen, so their polarisation is left out. The atoms described are any H, any hydroxyl's O, the nearest metal to any H on metal and, where electrons are trapped, the nearby metal or pair of metals whose spheres gain most s electrons in r²SCAN. Beside an H, those must also match the metals that hold the electrons in our DFT code. If that leaves no O or no metal, the most changed one is added, which is that within 4 Å whose 1s level the defect moves most, up or down. In, Ga and Zn count as bonded to O within 2.65, 2.35 and 2.5 Å, and to H within 2.45, 2.2 and 2.25, and H to O within 1.3.", "film's_making": "The film is modelled by 7 cubic, periodic and stoichiometric cells of 156 atoms, with no surface and no hydrogen of their own. A learned potential cooled each from a melt, at 10 K/ps from 1,900 to 700 K, at no pressure. 1 more of this film's cells was dropped for beginning to crystallise. r²SCAN relaxed the cells to zero pressure, though a cube keeps a shear stress of about 1 GPa, and aged them: it put a vacancy (neutral, and +2) or a proton at each O, or a hydride beside each metal atom, relaxed, undid that and relaxed again, and kept any form that was over 0.04 eV lower with no O–O or metal–metal bond. A wider search can still find lower ones. A sputtered or ALD film isn't made so, and its structure may differ.", "known_errors": "Against PySCF's r²SCAN with all electrons in 11 small molecules, the gradients at In, Ga and Zn were on average 10 to 12% too small with the usual potentials, and 2 to 4% with semicore ones, which free the next s and p shells. With either they were about 4% too small at O, and 3% too large at H. In four cells of amorphous InGaZnO₄, semicore potentials raised In's by 10%, Ga's by 9% and Zn's by 4%. No value here is corrected for that. In five defects' cells with the usual potentials, a cutoff of 600 eV or four k-points moved an element's in r²SCAN by under 1% on average. No larger cell was tried, and no second code has repeated a film.", "lab_check": "Against seven measured couplings of Zn, Ga and O in crystalline oxides and hydroxides, r²SCAN's median miss was 20%, which misses our bar of 15%, LAK's 20% and HSE06's 18%. r²SCAN's were 20 to 26% too small at three Ga, 43% at the one Zn, and up to 17% too large at three O. With semicore potentials, which we tried afterwards, its median miss was 18%. We found none at In or H, or in a film.", "series": "Quadrupole couplings: added H atoms in amorphous In–Zn oxide (In:Zn = 1:2)", "cell": {"name": "cell 2, site 94", "atoms_with_no_defect": "In24 Zn48 O84", "side_Å": 12.53, "film's_density_g/cm³": 6.17}, "charge": "+1", "hydrogen_is": "a hydroxyl", "atoms_within_4_Å_of_the_defect_or_described_below,_by_their_numbers_in_this_cell,_xyz_in_Å": "H 156: 0.00 0.00 0.00; O 99: -0.02 0.02 -0.99; O 149: 0.42 -0.26 1.77; Zn 26: 2.05 0.23 -1.41; Zn 57: -1.86 0.35 -1.68; O 120: -1.20 -2.26 0.26; In 23: 0.14 -2.16 -1.65; In 9: 0.49 -2.37 1.63; O 84: 2.89 0.67 0.21; O 95: -2.44 0.74 1.67; Zn 58: -2.79 -1.05 0.71; Zn 51: -1.95 2.36 0.66; In 16: 2.24 0.56 2.38; In 2: -0.83 0.76 3.12; O 108: 1.33 -3.12 -0.16; O 94: 1.92 -1.42 -2.60; O 102: -0.50 3.55 0.28; O 152: -3.44 -0.59 -1.08; O 104: -2.86 2.20 -1.07; O 136: -1.57 -2.02 -2.87; O 73: 2.14 1.31 -3.01", "about_this_form": ["The film doesn't go back once this defect is undone, so its changes include a lasting rearrangement."], "nuclei": [{"nucleus": "²H of atom 156", "is": "a hydroxyl's H", "neighbours_(and_how_many_O_each_metal_has)": "nearest O at 0.989 and 1.83 Å; its O has Zn at 1.99 Å (4 O), Zn at 2.13 Å (4 O), In at 2.29 Å (6 O)", "C_Q_MHz": {"r²SCAN": 0.223, "LAK": 0.222, "HSE06": 0.224}, "η": {"r²SCAN": 0.04, "LAK": 0.05, "HSE06": 0.05}}, {"nucleus": "¹⁷O of atom 99", "is": "a hydroxyl's O", "neighbours_(and_how_many_O_each_metal_has)": "Zn at 1.99 Å (4 O), Zn at 2.13 Å (4 O), In at 2.29 Å (6 O); H at 0.989 Å", "from_the_defect_Å": 0.99, "in_the_perfect_film": "Zn at 1.96 Å (4 O), Zn at 2.00 Å (4 O), Zn at 2.04 Å (4 O), In at 2.30 Å (6 O)", "moved_from_there_Å": 0.26, "in_the_perfect_film_in_r²SCAN": {"C_Q_MHz": 4.77, "η": 0.62}, "C_Q_MHz": {"r²SCAN": -4.68, "LAK": -4.94, "HSE06": -4.73}, "η": {"r²SCAN": 0.9, "LAK": 0.8, "HSE06": 0.89}}, {"nucleus": "⁶⁷Zn of atom 51", "is": "the most changed metal within 4 Å", "neighbours": "O at 1.92, 1.97, 1.97 and 2.22 Å; nearest metal Zn at 2.59 Å", "from_the_defect_Å": 3.13, "in_the_perfect_film": "O at 1.91, 1.99, 2.04 and 2.12 Å; nearest metal Zn at 2.67 Å", "moved_from_there_Å": 1.27, "in_the_perfect_film_in_r²SCAN": {"C_Q_MHz": 14.2, "η": 0.78}, "C_Q_MHz": {"r²SCAN": 25.8, "LAK": 26.3, "HSE06": 26.5}, "η": {"r²SCAN": 0.77, "LAK": 0.76, "HSE06": 0.81}}], "other_atoms_within_4_Å": {"columns": "the atom (and its neighbours), its distance from the defect in Å, C_Q in MHz in the perfect film in r²SCAN, the same here in r²SCAN, LAK and HSE06, and η here in r²SCAN", "rows": ["O 149 (In3) 1.83 5.23 2.90 2.65 3.10 0.51", "Zn 26 (4 O) 2.50 26.3 -28.2 -28.5 -29.6 0.75", "Zn 57 (4 O) 2.53 21.0 25.5 25.9 26.0 0.24", "O 120 (In3Zn) 2.57 -0.89 0.87 0.84 0.95 0.36", "In 23 (6 O) 2.72 -158 -172 -172 -182 0.23", "In 9 (5 O) 2.92 -71 83 82 91 0.96", "O 84 (In2Zn2) 2.97 -2.02 -2.12 -1.96 -2.22 0.23", "O 95 (InZn3) 3.05 2.87 -2.55 -2.42 -2.62 0.59", "Zn 58 (4 O) 3.07 10.1 -10.8 -11.0 -11.2 0.69", "In 16 (5 O) 3.31 -164 -200 -197 -211 0.50", "In 2 (5 O, was 4 O) 3.32 -199 -160 -159 -170 0.56", "O 108 (In4) 3.40 2.33 -1.95 -1.76 -2.12 0.90", "O 94 (InZn3) 3.53 -3.65 -3.31 -3.12 -3.54 0.66", "O 102 (Zn4, was Zn3) 3.60 3.92 -2.51 -2.38 -2.59 0.79", "O 152 (In2Zn2) 3.66 -1.31 1.86 -1.76 1.94 0.99", "O 104 (InZn4, was InZn3) 3.77 -1.21 1.98 1.91 1.99 0.55", "O 136 (In3Zn, was In2Zn2) 3.84 2.19 2.93 2.78 3.04 0.25", "O 73 (InZn3) 3.92 1.52 1.56 1.39 1.67 0.82"]}, "run_times": ["r²SCAN ground state, with core levels and field gradients, in VASP, 2 runs (156 to 157 atoms): 508 to 539 s each on 16 vCPUs (AMD EPYC, Intel Xeon).", "LAK ground state, with core levels and field gradients, in VASP (157 atoms): 494 s on 16 vCPUs (Intel Xeon).", "HSE06 ground state, with core levels and field gradients, in VASP (157 atoms): 1,833 s on 16 vCPUs (AMD EPYC)."]}